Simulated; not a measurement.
{"formula": "Mg2VAu8", "space_group": "C2/m", "property": "plasma frequency and Fermi velocity", "method": {"name": "r²SCAN", "program": "The DFT code and BoltzTraP2 26.3.1", "known_error": "In our tests on 28 metals, its plasma frequencies missed the measured ones by 13% in the median and were mostly too high, most of all in the magnets Fe and FeSn, at 1.7 and 2.6 times the measured."}, "notes": ["BoltzTraP2 interpolated the bands from 3232 irreducible k-points. The sums over the Fermi surface are at 300 K, without spin–orbit coupling. The plasma frequency is Drude's, unscreened. All electrons are taken to have one mean free path λ, which isn't calculated. Correlations that make electrons heavier are left out.", "These are the figures of the magnetic order that is given, and can change much with that order.", "The remaining notes are on the crystal's structure and ground state.", "r²SCAN can give a metal moments that are too large, or that the real one lacks, and can choose the wrong order."], "structure": {"cell": {"a": 14.654, "b": 4.11, "c": 6.552, "beta": 106.55}, "sites": [["Mg", "4i", 0.2784, 0, 0.3461], ["V", "2a", 0, 0, 0], ["Au", "4i", 0.0988, 0, 0.4482], ["Au", "4i", 0.177, 0, 0.9065], ["Au", "4i", 0.3582, 0, 0.8094], ["Au", "4i", 0.4592, 0, 0.2678]], "relaxed_in": "r²SCAN", "starting_structure": "a calculated one from the Alexandria database"}, "values": {"plasma_frequency_eV": 3.72, "rms_fermi_velocity_1e5_m_per_s": 5.05, "resistivity_times_mean_free_path_1e-16_ohm_m2": 19.4, "lowest_plasma_frequency_eV": 2.74, "highest_plasma_frequency_eV": 4.54, "resistivity_times_mean_free_path_along_best_axis_1e-16_ohm_m2": 13.5, "resistivity_times_mean_free_path_along_worst_axis_1e-16_ohm_m2": 33.1}, "ground_state": {"method": "r²SCAN", "program": "dft", "energy_above_hull_meV_per_atom": 48, "magnetic_order": "antiferromagnetic"}, "notes_on_the_results": {"notes": ["The plasma frequency is 4.54 eV along b, 3.66 at 18° from [101] and 2.74 at 25° from [10−1], with a root mean square of 3.72. On their own k-mesh, these sums have 0.36 states per eV and atom at the Fermi level.", "The resistivity times λ is 13.5 × 10⁻¹⁶ Ω m² along b, 19.8 at 22° from [101] and 33.1 at 21° from [10−1], with a harmonic mean of 19.4."]}, "run_times": {"this_property": ["r²SCAN single point with band energies, 22 runs (22 atoms, 240 k-points, spin-polarised): from 83 s (bands at 163 k-points) to 6.5 min (bands at 324 k-points) on 16 vCPUs, summing to 79 min.", "BoltzTraP2, band interpolation and Boltzmann transport, 4 runs (22 atoms, 16 bands): from 4 s (64 irreducible k-points) to 8 s (1,180 irreducible k-points) on 4 vCPUs (AMD EPYC), summing to 24 s.", "BoltzTraP2, band interpolation and Boltzmann transport (22 atoms, 16 bands, 3,232 irreducible k-points): 38 s on 32 vCPUs (AMD EPYC).", "Together these used 21 vCPU-hours."]}}